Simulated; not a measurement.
{"formula": "Sr3ZnTa2O9", "space_group": "P-3m1", "property": "lattice thermal conductivity", "of": {"temperature_K": 300}, "method": {"name": "harmonic phonons by finite displacements in r²SCAN", "program": "Our DFT code for the forces and phonopy 4.13 for the interpolation, with our own scripts for the force constants and sums", "known_error": "In our tests of r²SCAN, 11 of 136 crystals with a measured structure had an imaginary mode, and in 7 crystals whose lowest mode was at 20i to 73i cm⁻¹, VASP's lay within 9 cm⁻¹ of it."}, "notes": ["The values leave out spin–orbit coupling.", "The remaining notes are on the crystal's structure and ground state.", "In a wide-gap oxide of Ti, V, Nb, Ta, Mo or W, the gap in r²SCAN is typically 0 to 15% below the measured edge of absorption, by our tests.", "With spin–orbit coupling a gap in r²SCAN is usually too narrow, so it needn't be nearer the real one than the gap without."], "caution": "Some of these results are doubtful; see the notes after them.", "values": {"conductivity_W_per_m_K": null}, "structure": {"cell": {"a": 5.667, "c": 6.979}, "sites": [["Sr", "1a", 0, 0, 0], ["Sr", "2d", "1/3", "2/3", 0.3399], ["Zn", "1b", 0, 0, 0.5], ["Ta", "2d", "1/3", "2/3", 0.8228], ["O", "3e", 0.5, 0, 0], ["O", "6i", 0.1699, 0.8301, 0.6738]], "relaxed_in": "r²SCAN", "starting_structure": "a calculated one from the Materials Project"}, "ground_state": {"method": "r²SCAN", "program": "our DFT code", "energy_above_hull_meV_per_atom": 0, "magnetic_order": "none"}, "notes_on_the_results": {"notes": ["No conductivity was calculated, since the Boltzmann equation needs every phonon to be real.", "There are imaginary modes at 4 of the 4 wavevectors that were calculated. The lowest calculated mode is 142i cm⁻¹ at A. It has 100% of its kinetic energy on O. O moves furthest. So the crystal would distort at 0 K, unless zero-point motion prevents it. Heat can make such a structure stable, which harmonic phonons can't show."]}, "run_times": {"this_property": ["Our DFT code, r²SCAN single point, 17 runs (15 atoms, 4×4×4 k-mesh): 11 to 21 s each on 4 vCPUs (AMD EPYC), summing to 5.2 min.", "Our DFT code, r²SCAN single point, 36 runs (30 atoms, 32 k-points): 12 to 17 s each on 16 vCPUs (AMD EPYC), summing to 9.0 min.", "Our DFT code, r²SCAN DFPT permittivity and Born charges with their ground state (15 atoms, 4×4×4 k-mesh, further k-points of its own for the field's response): 10 s on 16 vCPUs (AMD EPYC).", "phonopy, phonon spectrum and thermal properties from given force constants (15 atoms): 11 s on 4 vCPUs (Intel Xeon).", "phonopy, phonon density of states from given force constants (15 atoms): 7 s on 4 vCPUs (Intel Xeon).", "Together these used 2.8 vCPU-hours."]}}